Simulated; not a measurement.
{"series": "A free film of a compound in the phase polar orthorhombic (Pca2₁) with (111) faces, 6 layers of cations thick, at its crystal's own lattice, with 1 × (OH⁻ added on the polarisation's positive face and H⁺ added on its negative one) in the cell, doped with 1 × (1 Si for the host's cation) in the cell", "what_changes": "the compound", "about": "These values are gathered from the members' own records, and the series may have further members that aren't given here. A pair of members is compared in the methods that have both. The methods disagree on it if two put it in opposite orders, each by more than any stated margin, and it's otherwise too close to tell if one is within that margin. Signs are counted likewise. A percentage is null where the mean size is within the margin. Agreement between methods doesn't show that they're right.", "quantities": [{"quantity": "the segregation energy from the middle to the top layer, in eV for each atom of the first-named dopant", "methods_and_checks": ["Single points, in VASP unless another code is named, on r²SCAN+rVV10 structures that the learned potential PET-MAD searched, at 0 K with static nuclei. One-shot HSE06 is HSE06's energy and levels on r²SCAN+rVV10's orbitals, without self-consistency. Each member is in the lowest form that was found to keep its phase and its dopants' depth, and their sites in those needn't be alike. r²SCAN+rVV10's segregation energies, against 4 estimated from annealed surfaces (Y in ZrO2 and Al2O3, Ca in MgO and Mg in Al2O3): 143% off on average (our mark is 50%), and 3 are too large in size; 4 of 4 have the right sign. This missed our marks. Their trends across dopants, and the solution energies, are unchecked. A search with twice the effort, from another seed, found a lower form, by over 0.05 eV a cell, in 3 of 35 of the dopants' depths that keep their phase. The largest gain was 1.05 eV a cell, or 70% of their mean solution energy."], "members": [{"member": "HfO2", "note": "Its record lists doubts. Its top is the polarisation's negative face.", "r²SCAN+rVV10": -1.348, "r²SCAN": -1.33, "PBEsol": -1.229, "LDA": -1.327, "one-shot HSE06": -1.356}, {"member": "ZrO2", "note": "Its record lists doubts. Its top is the polarisation's negative face.", "r²SCAN+rVV10": -1.385, "r²SCAN": -1.352, "PBEsol": -1.411, "LDA": -1.465, "one-shot HSE06": -1.413}, {"member": "Hf0.5Zr0.5O2", "note": "Its record lists doubts. Its top is the polarisation's negative face.", "r²SCAN+rVV10": -1.466, "r²SCAN": -1.439, "PBEsol": -1.369, "LDA": -1.483, "one-shot HSE06": -1.476}], "agreement": {"margin": 0.03, "all methods": {"on_each_member's_sign": {"agree": 3, "disagree": 0}, "on_each_pair's_order": {"agree": 1, "disagree": 1, "too_close_to_tell": 1}}, "r²SCAN against r²SCAN+rVV10": {"on_each_member's_sign": {"agree": 3, "disagree": 0}, "on_each_pair's_order": {"agree": 2, "disagree": 0, "too_close_to_tell": 1}, "mean_difference": 0.026, "mean_absolute_difference_as_percent_of_the_mean_size": 1.9, "mean_absolute_difference_in_changes_between_members_as_percent_of_their_mean_size": 12.7}, "PBEsol against r²SCAN+rVV10": {"on_each_member's_sign": {"agree": 3, "disagree": 0}, "on_each_pair's_order": {"agree": 2, "disagree": 1}, "mean_difference": 0.0633, "mean_absolute_difference_as_percent_of_the_mean_size": 5.8, "mean_absolute_difference_in_changes_between_members_as_percent_of_their_mean_size": 122.9}, "LDA against r²SCAN+rVV10": {"on_each_member's_sign": {"agree": 3, "disagree": 0}, "on_each_pair's_order": {"agree": 2, "disagree": 0, "too_close_to_tell": 1}, "mean_difference": -0.0253, "mean_absolute_difference_as_percent_of_the_mean_size": 2.8, "mean_absolute_difference_in_changes_between_members_as_percent_of_their_mean_size": 85.6}, "one-shot HSE06 against r²SCAN+rVV10": {"on_each_member's_sign": {"agree": 3, "disagree": 0}, "on_each_pair's_order": {"agree": 3, "disagree": 0}, "mean_difference": -0.0153, "mean_absolute_difference_as_percent_of_the_mean_size": 1.1, "mean_absolute_difference_in_changes_between_members_as_percent_of_their_mean_size": 16.9}}}, {"quantity": "the segregation energy from the middle to the bottom layer, in eV for each atom of the first-named dopant", "methods_and_checks": ["Single points, in VASP unless another code is named, on r²SCAN+rVV10 structures that the learned potential PET-MAD searched, at 0 K with static nuclei. One-shot HSE06 is HSE06's energy and levels on r²SCAN+rVV10's orbitals, without self-consistency. Each member is in the lowest form that was found to keep its phase and its dopants' depth, and their sites in those needn't be alike. r²SCAN+rVV10's segregation energies, against 4 estimated from annealed surfaces (Y in ZrO2 and Al2O3, Ca in MgO and Mg in Al2O3): 143% off on average (our mark is 50%), and 3 are too large in size; 4 of 4 have the right sign. This missed our marks. Their trends across dopants, and the solution energies, are unchecked. A search with twice the effort, from another seed, found a lower form, by over 0.05 eV a cell, in 3 of 35 of the dopants' depths that keep their phase. The largest gain was 1.05 eV a cell, or 70% of their mean solution energy."], "members": [{"member": "HfO2", "note": "Its record lists doubts. Its top is the polarisation's negative face.", "r²SCAN+rVV10": -1.465, "r²SCAN": -1.39, "PBEsol": -1.246, "LDA": -1.412, "one-shot HSE06": -1.431}, {"member": "ZrO2", "note": "Its record lists doubts. Its top is the polarisation's negative face.", "r²SCAN+rVV10": -1.451, "r²SCAN": -1.35, "PBEsol": -1.42, "LDA": -1.562, "one-shot HSE06": -1.455}, {"member": "Hf0.5Zr0.5O2", "note": "Its record lists doubts. Its top is the polarisation's negative face.", "r²SCAN+rVV10": -1.494, "r²SCAN": -1.407, "PBEsol": -1.32, "LDA": -1.497, "one-shot HSE06": -1.47}], "agreement": {"margin": 0.03, "all methods": {"on_each_member's_sign": {"agree": 3, "disagree": 0}, "on_each_pair's_order": {"agree": 0, "disagree": 2, "too_close_to_tell": 1}}, "r²SCAN against r²SCAN+rVV10": {"on_each_member's_sign": {"agree": 3, "disagree": 0}, "on_each_pair's_order": {"agree": 1, "disagree": 0, "too_close_to_tell": 2}, "mean_difference": 0.0877, "mean_absolute_difference_as_percent_of_the_mean_size": 6.0, "mean_absolute_difference_in_changes_between_members_as_percent_of_their_mean_size": null}, "PBEsol against r²SCAN+rVV10": {"on_each_member's_sign": {"agree": 3, "disagree": 0}, "on_each_pair's_order": {"agree": 0, "disagree": 1, "too_close_to_tell": 2}, "mean_difference": 0.141, "mean_absolute_difference_as_percent_of_the_mean_size": 9.6, "mean_absolute_difference_in_changes_between_members_as_percent_of_their_mean_size": null}, "LDA against r²SCAN+rVV10": {"on_each_member's_sign": {"agree": 3, "disagree": 0}, "on_each_pair's_order": {"agree": 0, "disagree": 1, "too_close_to_tell": 2}, "mean_difference": -0.0203, "mean_absolute_difference_as_percent_of_the_mean_size": 3.8, "mean_absolute_difference_in_changes_between_members_as_percent_of_their_mean_size": null}, "one-shot HSE06 against r²SCAN+rVV10": {"on_each_member's_sign": {"agree": 3, "disagree": 0}, "on_each_pair's_order": {"agree": 0, "disagree": 0, "too_close_to_tell": 3}, "mean_difference": 0.018, "mean_absolute_difference_as_percent_of_the_mean_size": 1.4, "mean_absolute_difference_in_changes_between_members_as_percent_of_their_mean_size": null}}}, {"quantity": "the solution energy in the middle, against the dopants' and the host's own compounds, in eV for each atom of the first-named dopant", "methods_and_checks": ["Single points, in VASP unless another code is named, on r²SCAN+rVV10 structures that the learned potential PET-MAD searched, at 0 K with static nuclei. One-shot HSE06 is HSE06's energy and levels on r²SCAN+rVV10's orbitals, without self-consistency. Each member is in the lowest form that was found to keep its phase and its dopants' depth, and their sites in those needn't be alike. r²SCAN+rVV10's segregation energies, against 4 estimated from annealed surfaces (Y in ZrO2 and Al2O3, Ca in MgO and Mg in Al2O3): 143% off on average (our mark is 50%), and 3 are too large in size; 4 of 4 have the right sign. This missed our marks. Their trends across dopants, and the solution energies, are unchecked. A search with twice the effort, from another seed, found a lower form, by over 0.05 eV a cell, in 3 of 35 of the dopants' depths that keep their phase. The largest gain was 1.05 eV a cell, or 70% of their mean solution energy."], "members": [{"member": "HfO2", "note": "Its record lists doubts. Its top is the polarisation's negative face.", "r²SCAN+rVV10": 2.21, "r²SCAN": 2.282, "PBEsol": 1.956, "LDA": 1.884, "one-shot HSE06": 2.347}, {"member": "ZrO2", "note": "Its record lists doubts. Its top is the polarisation's negative face.", "r²SCAN+rVV10": 2.106, "r²SCAN": 2.139, "PBEsol": 1.985, "LDA": 1.937, "one-shot HSE06": 2.228}, {"member": "Hf0.5Zr0.5O2", "note": "Its record lists doubts. Its top is the polarisation's negative face.", "r²SCAN+rVV10": 2.155, "r²SCAN": 2.219, "PBEsol": 1.927, "LDA": 1.886, "one-shot HSE06": 2.306}], "agreement": {"margin": 0.03, "all methods": {"on_each_member's_sign": {"agree": 3, "disagree": 0}, "on_each_pair's_order": {"agree": 0, "disagree": 2, "too_close_to_tell": 1}}, "r²SCAN against r²SCAN+rVV10": {"on_each_member's_sign": {"agree": 3, "disagree": 0}, "on_each_pair's_order": {"agree": 3, "disagree": 0}, "mean_difference": 0.0563, "mean_absolute_difference_as_percent_of_the_mean_size": 2.6, "mean_absolute_difference_in_changes_between_members_as_percent_of_their_mean_size": 37.5}, "PBEsol against r²SCAN+rVV10": {"on_each_member's_sign": {"agree": 3, "disagree": 0}, "on_each_pair's_order": {"agree": 0, "disagree": 1, "too_close_to_tell": 2}, "mean_difference": -0.201, "mean_absolute_difference_as_percent_of_the_mean_size": 9.3, "mean_absolute_difference_in_changes_between_members_as_percent_of_their_mean_size": 127.9}, "LDA against r²SCAN+rVV10": {"on_each_member's_sign": {"agree": 3, "disagree": 0}, "on_each_pair's_order": {"agree": 0, "disagree": 2, "too_close_to_tell": 1}, "mean_difference": -0.255, "mean_absolute_difference_as_percent_of_the_mean_size": 11.8, "mean_absolute_difference_in_changes_between_members_as_percent_of_their_mean_size": 151.0}, "one-shot HSE06 against r²SCAN+rVV10": {"on_each_member's_sign": {"agree": 3, "disagree": 0}, "on_each_pair's_order": {"agree": 3, "disagree": 0}, "mean_difference": 0.137, "mean_absolute_difference_as_percent_of_the_mean_size": 6.3, "mean_absolute_difference_in_changes_between_members_as_percent_of_their_mean_size": 27.9}}}, {"quantity": "the solution energy in the top layer, against the dopants' and the host's own compounds, in eV for each atom of the first-named dopant", "methods_and_checks": ["Single points, in VASP unless another code is named, on r²SCAN+rVV10 structures that the learned potential PET-MAD searched, at 0 K with static nuclei. One-shot HSE06 is HSE06's energy and levels on r²SCAN+rVV10's orbitals, without self-consistency. Each member is in the lowest form that was found to keep its phase and its dopants' depth, and their sites in those needn't be alike. r²SCAN+rVV10's segregation energies, against 4 estimated from annealed surfaces (Y in ZrO2 and Al2O3, Ca in MgO and Mg in Al2O3): 143% off on average (our mark is 50%), and 3 are too large in size; 4 of 4 have the right sign. This missed our marks. Their trends across dopants, and the solution energies, are unchecked. A search with twice the effort, from another seed, found a lower form, by over 0.05 eV a cell, in 3 of 35 of the dopants' depths that keep their phase. The largest gain was 1.05 eV a cell, or 70% of their mean solution energy."], "members": [{"member": "HfO2", "note": "Its record lists doubts. Its top is the polarisation's negative face.", "r²SCAN+rVV10": 0.862, "r²SCAN": 0.951, "PBEsol": 0.727, "LDA": 0.558, "one-shot HSE06": 0.991}, {"member": "ZrO2", "note": "Its record lists doubts. Its top is the polarisation's negative face.", "r²SCAN+rVV10": 0.722, "r²SCAN": 0.787, "PBEsol": 0.574, "LDA": 0.472, "one-shot HSE06": 0.815}, {"member": "Hf0.5Zr0.5O2", "note": "Its record lists doubts. Its top is the polarisation's negative face.", "r²SCAN+rVV10": 0.689, "r²SCAN": 0.781, "PBEsol": 0.558, "LDA": 0.403, "one-shot HSE06": 0.83}], "agreement": {"margin": 0.03, "all methods": {"on_each_member's_sign": {"agree": 3, "disagree": 0}, "on_each_pair's_order": {"agree": 2, "disagree": 0, "too_close_to_tell": 1}}, "r²SCAN against r²SCAN+rVV10": {"on_each_member's_sign": {"agree": 3, "disagree": 0}, "on_each_pair's_order": {"agree": 2, "disagree": 0, "too_close_to_tell": 1}, "mean_difference": 0.082, "mean_absolute_difference_as_percent_of_the_mean_size": 10.8, "mean_absolute_difference_in_changes_between_members_as_percent_of_their_mean_size": 15.6}, "PBEsol against r²SCAN+rVV10": {"on_each_member's_sign": {"agree": 3, "disagree": 0}, "on_each_pair's_order": {"agree": 2, "disagree": 0, "too_close_to_tell": 1}, "mean_difference": -0.138, "mean_absolute_difference_as_percent_of_the_mean_size": 18.2, "mean_absolute_difference_in_changes_between_members_as_percent_of_their_mean_size": 9.8}, "LDA against r²SCAN+rVV10": {"on_each_member's_sign": {"agree": 3, "disagree": 0}, "on_each_pair's_order": {"agree": 3, "disagree": 0}, "mean_difference": -0.28, "mean_absolute_difference_as_percent_of_the_mean_size": 37.0, "mean_absolute_difference_in_changes_between_members_as_percent_of_their_mean_size": 31.2}, "one-shot HSE06 against r²SCAN+rVV10": {"on_each_member's_sign": {"agree": 3, "disagree": 0}, "on_each_pair's_order": {"agree": 2, "disagree": 0, "too_close_to_tell": 1}, "mean_difference": 0.121, "mean_absolute_difference_as_percent_of_the_mean_size": 16.0, "mean_absolute_difference_in_changes_between_members_as_percent_of_their_mean_size": 27.7}}}, {"quantity": "the change in the top's vacuum level over the bottom's, with the dopants in the top layer, in eV", "methods_and_checks": ["Single points, in VASP unless another code is named, on r²SCAN+rVV10 structures that the learned potential PET-MAD searched, at 0 K with static nuclei. One-shot HSE06 is HSE06's energy and levels on r²SCAN+rVV10's orbitals, without self-consistency. Each member is in the lowest form that was found to keep its phase and its dopants' depth, and their sites in those needn't be alike. It hasn't been checked against measurements. A search with twice the effort, from another seed, found a lower form, by over 0.05 eV a cell, in 3 of 35 of the dopants' depths that keep their phase. The largest gain was 1.05 eV a cell, or 70% of their mean solution energy. With hydrogen on the faces, the levels depend on which of several nearly tied arrangements is lowest. In 33 of our first 94 watered films with several forms, those within 0.1 eV of each other differed by over 0.5 eV in the vacuum's step, and by up to 1.9 eV, or 30% of an ionisation energy. A doped film often has several nearly tied forms, and which is lowest can change the vacuum's step by 1 eV, or as much as its whole size."], "members": [{"member": "HfO2", "note": "Its record lists doubts. Its top is the polarisation's negative face.", "r²SCAN+rVV10": 0.89, "r²SCAN": 0.9, "PBEsol": 0.87, "LDA": 0.88}, {"member": "ZrO2", "note": "Its record lists doubts. Its top is the polarisation's negative face.", "r²SCAN+rVV10": 0.79, "r²SCAN": 0.8, "PBEsol": 0.77, "LDA": 0.78}, {"member": "Hf0.5Zr0.5O2", "note": "Its record lists doubts. Its top is the polarisation's negative face.", "r²SCAN+rVV10": 0.89, "r²SCAN": 0.9, "PBEsol": 0.87, "LDA": 0.88}], "agreement": {"margin": 0.05, "all methods": {"on_each_member's_sign": {"agree": 3, "disagree": 0}, "on_each_pair's_order": {"agree": 2, "disagree": 0, "too_close_to_tell": 1}}, "r²SCAN against r²SCAN+rVV10": {"on_each_member's_sign": {"agree": 3, "disagree": 0}, "on_each_pair's_order": {"agree": 2, "disagree": 0, "too_close_to_tell": 1}, "mean_difference": 0.01, "mean_absolute_difference_as_percent_of_the_mean_size": 1.2, "mean_absolute_difference_in_changes_between_members_as_percent_of_their_mean_size": 0.0}, "PBEsol against r²SCAN+rVV10": {"on_each_member's_sign": {"agree": 3, "disagree": 0}, "on_each_pair's_order": {"agree": 2, "disagree": 0, "too_close_to_tell": 1}, "mean_difference": -0.02, "mean_absolute_difference_as_percent_of_the_mean_size": 2.3, "mean_absolute_difference_in_changes_between_members_as_percent_of_their_mean_size": 0.0}, "LDA against r²SCAN+rVV10": {"on_each_member's_sign": {"agree": 3, "disagree": 0}, "on_each_pair's_order": {"agree": 2, "disagree": 0, "too_close_to_tell": 1}, "mean_difference": -0.01, "mean_absolute_difference_as_percent_of_the_mean_size": 1.2, "mean_absolute_difference_in_changes_between_members_as_percent_of_their_mean_size": 0.0}}}]}